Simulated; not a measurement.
{"property": "capture of carriers at a defect's level", "host": "zinc-blende ZnS", "formula": "ZnS", "space_group": "F-43m", "defect": "Ge on a site of Zn", "symbol": "Ge_Zn", "level": "(+1/0)", "series": ["Capture at the levels of Ge_Zn in zinc-blende ZnS", "Capture at the (+1/0) level of Ge_Zn in zinc-blende ZnS, alone and with a neighbouring defect", "Capture at the (+1/0) level of defects on a site of Zn in zinc-blende ZnS", "Capture at the (+1/0) level of Ge on a cation's site, in several hosts"], "method": "Every value is calculated by DFT, and not measured, in our plane-wave PAW DFT code. Each is under its method's name: the screened hybrid HSE06; DD-r²SCAN, which is r²SCAN with a share of 1/ε∞ = 0.184 of unscreened exact exchange; the middle-range hybrid HISS; or plain r²SCAN, whose gap is too narrow. The cell has 216 sites, on r²SCAN's lattice, with one mean-value k-point and smooth cutoffs centred on 300 eV (HSE06 and HISS) and 360 eV (DD-r²SCAN and r²SCAN). Each charge's start came from a search of many sites, shapes and spins in r²SCAN and HSE06. HSE06 relaxed those starts. To find two states that a downhill path joins, one charge's structure is then given the other charge and relaxed. Each method relaxed both states at those spins, and followed each along the line through the minima, with closed shells kept unpolarised. Lower electronic states were searched for at both minima's structures, and not at the other points. The points take a looser SCF tolerance than the default, which moved a test's energy by under 0.2 meV. Where the carrier leaves its orbital on the defect, the difference of the two curves is extended as a straight line. Levels have Kumagai and Oba's correction (Phys. Rev. B 89, 195205), and count from that method's own band edges. The ions beyond the cell are added, as a second vibration that a point charge displaces, to the relaxation energies, Huang–Rhys factors, light, barriers and cross-sections. Cross-sections follow Alkauskas, Yan and Van de Walle (Phys. Rev. B 90, 075202), on each method's anharmonic curves. All take HSE06's electron–phonon coupling with the bands within 26 meV of the edge, uncorrected for the cell's charge, and a point charge's Sommerfeld factor at HSE06's harmonic mean mass. That analysis is by our own code. There is no spin–orbit coupling, dispersion term, vibrational entropy or narrowing of the gap by vibrations.", "lab_check": {"result": "This kind missed most of the marks that were set before it was compared with measurements. Only its levels passed. The figures are HSE06's, mostly for Si, Ge and GaN, and no gate oxide or silicon nitride was checked.", "levels": "Passed in HSE06 and DD-r²SCAN, and missed in the other two. 55 of 57 were found, and missed by 0.13 eV on average (10% of the gap), and by up to 0.67. DD-r²SCAN's missed by 0.13, HISS's by 0.18 and r²SCAN's by 0.28. Differences within a host missed by 0.14 eV, which is 90% of their mean size, though those over 0.2 eV had the right sign in 93% of pairs. The only three in oxides (Ga₂O₃ and ZnO) were all about 0.4 eV too shallow (34 to 71% of their depth). HSE06's gaps of GaN and AlN are 8% too narrow, and the other hybrids' 5 to 16% too wide. Oxides' gaps may be further off.", "relaxation_energies": "Missed. 20 were too large by 0.17 eV on average (53% of the measured mean), as an offset and not a factor, and the other hybrids' were larger still. In GaN about 0.07 eV of that comes from how the measured ones are defined. Changes within a host were good to 28%, and those over 0.1 eV had the right sign in 96% of pairs. Ten phonon energies were 37% too low, largely as they leave out the ions beyond the cell.", "light": "Missed. All 16 energies were too low, by 0.45 eV on average (17%; DD-r²SCAN's missed by 12% and HISS's by 11%) and by up to 1.3 in ZnO, though changes over 0.2 eV within a host all had the right sign. Ten widths in GaN were within 11% on average, but their order was unreliable.", "cross_sections": "Missed badly. 30 of 44 got a value. The 16 that release under three times their relaxation energy were off by a median factor of 10, and by up to 10⁵. The other 14 were off by a median factor of about 6,000, and by up to 10¹⁰ or more, nearly all too low, as were all 7 at attractive centres.", "barriers": "Missed. The cross-sections' own had a value for only 11, which missed by 0.02 eV on average, or as much as their size. Of the 16 classical barriers on the curves, 8 were under 0.1 eV, and the rest were 0.12 to 2.3 eV. So a high barrier or a small cross-section here doesn't show that the real capture is slow."}, "known_error": "A random sample, of 69 levels of 25 defects, was repeated in HSE06 in a cell about twice as large, at one k-point. In gaps over 2 eV the levels moved by 0.3% of the gap on average, the relaxation energies by 1.5% of their mean and the barriers by 5% of theirs. In narrower gaps those were 1.3%, 7% and 27%, the last mostly in a few cases. Cross-sections typically moved under twofold, but at worst by over 10⁵ (in Ge). By the later, fuller set of those repeats, about one in nine distances between the minima, and one in seven Huang–Rhys factors, moved by 10% or more. Searching 26 crossings in all coordinates changed their barriers by about 20% of their mean, and lowered 5 by over 0.1 eV. In a small cell, VASP's HSE06 repeated 172 sums of the two relaxation energies to 0.3% of their mean in the wider gaps, and to 0.5% in the narrower. In one more it ended in another electronic state, and was 55% higher. A barrier that rests on an extended curve is rough. Searching 47 defects again, with three times the random moves, found a state that was over 0.1 eV lower at 5 of their 154 stable charges (3%), all in oxides.", "definitions": "Q is the mass-weighted distance along the straight line from the higher charge's minimum (x = 0) to the lower's (x = 1). A charge's relaxation energy is its energy at the other's structure above its own minimum. Its phonon energy is from the cell's curvature along Q about that minimum, and its Huang–Rhys factor counts the phonons in its relaxation. A barrier on the curves is the least classical energy at which the two states meet, with the carrier at its band's edge. Tunnelling or a crossing off the line can make a real activation energy far lower, and a repulsive centre's field adds to it. Marcus's is (released − λ)²/4λ, for the mean relaxation energy λ, where the two are within twofold. A capture is inverted if it releases more than the final charge's relaxation energy. Light's energies are vertical ones, between the level and that band's edge. They're given where they lie in the gap and both charges keep the carrier on the defect, and don't show that it glows. A width is at half height, for a Gaussian. It takes one vibration along the line for all those in the cell, and so is narrower than they would give wherever soft and stiff ones both take part. A cross-section is for direct capture by many phonons alone, into one final structure, and is the coefficient over √(3kT/m), with the density-of-states mass. It leaves out capture through excited or hydrogen-like states, other vibrations, Auger capture and light, so a real one can be far larger. The carrier is taken to be in its band, though many oxides trap holes by themselves. A host's atom between the sites, with an empty site beside it, has sometimes just swung aside by about 1 Å, with its bonds whole. A small v is a vacancy.", "band_gap_eV": {"HSE06": 3.38, "DD-r²SCAN": 3.94, "HISS": 3.92, "r²SCAN": 2.71}, "level_above_valence_band_eV": {"HSE06": 1.69, "DD-r²SCAN": 1.95, "HISS": 1.98, "r²SCAN": 1.21}, "distance_between_the_minima_u½Å": {"HSE06": 2.23, "DD-r²SCAN": 2.27, "HISS": 2.31, "r²SCAN": 2.15}, "longest_move_of_an_atom_Å": {"HSE06": 0.17, "DD-r²SCAN": 0.17, "HISS": 0.17, "r²SCAN": 0.16}, "part_of_each_relaxation_energy_from_ions_beyond_the_cell_eV": 0.08, "states": [{"charge": 1, "net_spin_μB": 1, "structure_in_HSE06": "One Ge lies on a 4-fold site of Zn, with 4 S at 2.40 Å.", "relaxation_energy_eV": {"HSE06": 0.6, "DD-r²SCAN": 0.62, "HISS": 0.67, "r²SCAN": 0.53}, "phonon_energy_meV": {"HSE06": 31, "DD-r²SCAN": 31, "HISS": 32, "r²SCAN": 30}, "Huang_Rhys_factor": {"HSE06": 18.0, "DD-r²SCAN": 19.0, "HISS": 20.0, "r²SCAN": 17.0}}, {"charge": 0, "net_spin_μB": 0, "structure_in_HSE06": "One Ge lies on a 4-fold site of Zn, with 4 S at 2.55 to 2.56 Å.", "relaxation_energy_eV": {"HSE06": 0.66, "DD-r²SCAN": 0.69, "HISS": 0.75, "r²SCAN": 0.6}, "phonon_energy_meV": {"HSE06": 30, "DD-r²SCAN": 30, "HISS": 31, "r²SCAN": 30}, "Huang_Rhys_factor": {"HSE06": 21.0, "DD-r²SCAN": 22.0, "HISS": 23.0, "r²SCAN": 19.0}}], "electron_capture": {"reaction": "Ge_Zn(+1) + e⁻ → Ge_Zn(0)", "centre": "attractive", "energy_released_eV": {"HSE06": 1.69, "DD-r²SCAN": 1.99, "HISS": 1.94, "r²SCAN": 1.5}, "barrier_rests_on_an_extended_curve_in": "HSE06, DD-r²SCAN, HISS and r²SCAN", "Marcus's_barrier_eV": {"HSE06": 0.44, "DD-r²SCAN": 0.68, "HISS": 0.54, "r²SCAN": 0.39}, "emitted_light_eV": {"HSE06": 1.02, "DD-r²SCAN": 1.3, "HISS": 1.19, "r²SCAN": 0.9}, "its_width_at_0_K_eV": {"HSE06": 0.35, "DD-r²SCAN": 0.36, "HISS": 0.38, "r²SCAN": 0.33}, "absorbed_light_that_frees_the_carrier_eV": {"HSE06": 2.28, "DD-r²SCAN": 2.61, "HISS": 2.6, "r²SCAN": 2.03}, "doubts_on_the_cross_section": "An attractive centre often captures much faster through its hydrogen-like states.", "direct_multiphonon_cross_section_at_300_K_cm²": {"HSE06": 7.2e-18, "DD-r²SCAN": 3.7e-20, "HISS": 1.1e-18, "r²SCAN": 2.8e-17}, "its_range_among_the_hybrids_in_decades": 2.3, "in_HSE06": {"coupling_eV_per_u½Å": 0.047, "coupling_taken_at": "Ge_Zn(0)", "Sommerfeld_factor_at_300_K": 8.5, "coefficient_at_300_K_cm³_per_s": 1.9e-10, "cross_section_cm²": {"150 K": 4.2e-19, "450 K": 6.1e-17}, "its_activation_energy_near_300_K_eV": 0.13}}, "hole_capture": {"reaction": "Ge_Zn(0) + h⁺ → Ge_Zn(+1)", "centre": "neutral", "energy_released_eV": {"HSE06": 1.69, "DD-r²SCAN": 1.95, "HISS": 1.98, "r²SCAN": 1.21}, "Marcus's_barrier_eV": {"HSE06": 0.45, "DD-r²SCAN": 0.64, "HISS": 0.58, "r²SCAN": 0.18}, "emitted_light_eV": {"HSE06": 1.09, "DD-r²SCAN": 1.33, "HISS": 1.32, "r²SCAN": 0.68}, "its_width_at_0_K_eV": {"HSE06": 0.3, "DD-r²SCAN": 0.31, "HISS": 0.32, "r²SCAN": 0.28}, "absorbed_light_that_frees_the_carrier_eV": {"HSE06": 2.35, "DD-r²SCAN": 2.64, "HISS": 2.73, "r²SCAN": 1.81}, "doubts_on_the_cross_section": "The coupling along the line is very weak, as it is where symmetry forbids it, so other vibrations, or a band just past the edge, may carry the capture.", "direct_multiphonon_cross_section_at_300_K_cm²": {"HSE06": 1.4e-24, "DD-r²SCAN": "under 1e-24", "HISS": "under 1e-24", "r²SCAN": 2.7e-20}, "in_HSE06": {"coupling_eV_per_u½Å": 0.0011, "coupling_taken_at": "Ge_Zn(+1)", "Sommerfeld_factor_at_300_K": 1.0, "coefficient_at_300_K_cm³_per_s": 1.6e-17, "cross_section_cm²": {"150 K": "under 1e-24", "450 K": 5.2e-23}}}, "agreement_between_methods": {"the_level_lies": {"in the gap's upper half": "HSE06 and HISS", "in the gap's lower half": "DD-r²SCAN and r²SCAN"}, "the_lower_barrier_on_the_curves_is": {"the electron's": "HSE06, DD-r²SCAN and HISS", "the hole's": "r²SCAN"}, "the_electron's_capture_is": {"inverted": "HSE06, DD-r²SCAN, HISS and r²SCAN"}, "the_hole's_capture_is": {"inverted": "HSE06, DD-r²SCAN, HISS and r²SCAN"}, "range_of_λ_among_the_hybrids_as_percent_of_its_mean": 12}, "atoms_in_HSE06": {"orbital_that_takes_the_carrier": "By Löwdin's projections at x = 0.5 and one k-point, which can make like atoms differ, it has 28% on Ge1 (mostly s), 15% on S4 (mostly p), 15% on S2 (mostly p), 15% on S3 (mostly p) and 15% on S1 (mostly p), and 1% on the half of the atoms that is furthest from the defect.", "bonds_and_near_distances_that_change_most_Å_from_+1_to_0": ["S4–Ge1 2.402 → 2.559", "S3–Ge1 2.402 → 2.558", "S2–Ge1 2.402 → 2.557", "S1–Ge1 2.400 → 2.549", "S4–Zn2 2.380 → 2.318", "Zn1–S4 2.380 → 2.318"], "columns": "atom | place at x = 0, in Å from the defect's middle | move to x = 1, in Å | moments at x = 0 and 1, in μB | Bader charges likewise", "nearest_atoms": ["Ge1 | 0.00 0.00 0.00 | 0.01 0.01 -0.01 | 0.20 0.00 | 1.15 0.96", "S1 | -1.39 -1.39 1.39 | -0.07 -0.07 0.07 | 0.16 0.00 | -0.91 -0.97", "S2 | 1.39 -1.39 -1.39 | 0.09 -0.10 -0.09 | 0.16 0.00 | -0.91 -0.98", "S3 | 1.39 1.39 1.39 | 0.09 0.09 0.10 | 0.16 0.00 | -0.91 -0.98", "S4 | -1.39 1.39 -1.39 | -0.10 0.09 -0.09 | 0.16 0.00 | -0.91 -0.98", "Zn1 | -2.74 2.74 0.03 | -0.01 0.01 -0.03 | 0.01 0.00 | 0.98 0.98", "Zn2 | -2.74 -0.03 -2.74 | -0.01 0.03 -0.01 | 0.01 0.00 | 0.98 0.98"]}, "curves_in_HSE06": {"columns": "x | Q in u½Å | the cell's energy in eV above its own minimum, of Ge_Zn(+1) | of Ge_Zn(0). Brackets mark a point that the curve leaves out, as one charge's electrons are changing their state there or before it, and a dash one that wasn't obtained.", "points": ["-2.01 | -4.48 | 2.456 | –", "-1.47 | -3.28 | 1.395 | (3.244)", "-0.99 | -2.20 | 0.616 | (2.276)", "-0.50 | -1.13 | 0.154 | 1.330", "0.00 | 0.00 | 0.000 | 0.580", "0.25 | 0.56 | 0.035 | 0.322", "0.50 | 1.12 | 0.135 | 0.141", "0.75 | 1.67 | 0.296 | 0.035", "1.00 | 2.23 | 0.512 | 0.000", "1.50 | 3.35 | 1.090 | 0.131", "2.08 | 4.64 | 1.961 | 0.582", "2.70 | 6.03 | 3.099 | 1.376", "3.40 | 7.58 | (4.406) | 2.570"]}, "host_crystal": {"primitive_cell_Å": ["2.6951 -2.6951 0.0000", "-2.6951 0.0000 -2.6951", "2.6951 2.6951 0.0000"], "supercell_matrix": [[-3, 0, 3], [-3, 0, -3], [-3, -6, -3]], "nearest_image_Å": 16.2, "means_over_directions_in_r²SCAN": {"optical_permittivity": 5.43, "static_permittivity": 8.53, "mean_longitudinal_optical_phonon_meV": 42}, "masses_of_one_band_and_valley_in_HSE06": {"electron": {"density_of_states": 0.2, "harmonic_mean": 0.2}, "hole": {"density_of_states": 1.0, "harmonic_mean": 0.39}}}, "run_times": ["HSE06 relaxation and search for lower electronic states in our DFT code, 3 runs (216 atoms): 27 to 31 s each on one H100.", "HSE06 in our DFT code: both charges' relaxations, the points of both curves, and the searches for lower electronic states (216 atoms): 213 s on one H100.", "HSE06 relaxation of the perfect supercell, and band edges in the primitive cell, in our DFT code (216 atoms): 21 s on one H200.", "HSE06 electron–phonon couplings with the band edges in our DFT code (216 atoms): 173 s on one H100.", "DD-r²SCAN in our DFT code: both charges' relaxations, the points of both curves, and the searches for lower electronic states (216 atoms): 335 s on one H100.", "DD-r²SCAN relaxation of the perfect supercell, and band edges in the primitive cell, in our DFT code (216 atoms): 14 s on one H200.", "HISS in our DFT code: both charges' relaxations, the points of both curves, and the searches for lower electronic states (216 atoms): 269 s on one H100.", "HISS relaxation of the perfect supercell, and band edges in the primitive cell, in our DFT code (216 atoms): 30 s on one H200.", "r²SCAN in our DFT code: both charges' relaxations, the points of both curves, and the searches for lower electronic states (216 atoms): 1,881 s on 32 vCPUs (AMD EPYC 9755).", "r²SCAN relaxation of the perfect supercell, and band edges in the primitive cell, in our DFT code (216 atoms): 44 s on 32 vCPUs (Intel Xeon)."]}